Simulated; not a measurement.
{"film": "NiSi", "face": "NiSi(010)", "precursor": "Ni(CO)4", "co_reactants": ["SiCl4", "H2"], "about": "A calculated cycle of thermal atomic layer deposition (ALD), in growth on one face of the film itself, so it says nothing of nucleation on another material. Its values are calculated, and use a measurement only where they say so. The precursor and the process may never have been tried, and volatility wasn't calculated. * marks an adsorbed species, (g) a gas and (s) a solid. Formulas show which atoms are joined, and no multiple bonds.", "caveat": "In rev-vdW-DF2's tests of this slab with Cl, CO and an adatom, a finer k-mesh than the energies' moved an energy of adsorption by up to 0.01 eV (0.9%), a wider cell (where the site was the same) by 0.05 eV (3.9%), and more held layers by 0.03 eV (2.3%), where the percentages are of those energies' mean size. Large adsorbates in the wide cell also shift the top atoms sideways, by up to 0.5 Å, which those tests don't cover. ", "series": ["Thermal ALD on NiSi(010) with SiCl4 and then H2, in which the metal's precursor changes", "Thermal ALD on NiSi(010) from Ni(CO)4, in which the co-reactant changes", "Thermal ALD from Ni(CO)4 and SiCl4 and then H2, in which the film or its face changes"], "conditions": "Ni(CO)4 at 10 Pa for 2 s, then SiCl4 at 100 Pa for 10 s, then H2 at 100 Pa for 10 s, each followed by 5 s in vacuum.", "method": {"slab": "The slab was cut from the crystal at rev-vdW-DF2's lattice (a = 5.156, b = 3.364, c = 5.600 Å), and is 6.7 Å thick, with its lowest 40% of atoms held and Ni and Si outermost. In rev-vdW-DF2 its surface energy is 16% above that of the lowest face that was tried, (111), at chemical potentials midway between those of the film's equilibria with its two neighbouring solids.", "dft": "Plane-wave PAW DFT in our DFT code. Each adsorbed fragment and each step was calculated alone on a slab about 11 to 14 Å wide. Learned potentials proposed poses and paths, and rev-vdW-DF2 gave the structures and the adsorbates' harmonic vibrations. r²SCAN+rVV10, optB88-vdW and RPBE are single points on those. optB88-vdW is close kin to rev-vdW-DF2, so their agreement shows little. RPBE has no dispersion, and can leave a molecule unbound on those structures, which acts as a false barrier to its landing, so its kinetics means little for bulky precursors.", "network": "The steps were listed by rule: the loss of each ligand, the scissions of small fragments, chosen transfers of H and of ligands, and the ways to volatile products. A step outside that list may be faster. A metal complex or silane that any of our cycles doses is taken only in the pose in which it lands, even where a step makes it on the face. Some have a form that is lower by 0.2 to about 2 eV, so such a step can be far too slow. No step here joins C* to C2*, which can matter. ", "rates": "Harmonic transition-state theory, on the adsorbates' own modes less a saddle's lowest, with those under 50 cm⁻¹ raised to that, and ideal gases with their full entropy. There's no tunnelling, and equivalent paths count once. Diffusion and a molecule's landing in its adsorbed state are assumed to have no barrier. An atom joins or leaves a solid, with no barrier, as a bare adatom. On a flat face a lone one usually lies well above the solid, so the last ligand may leave more easily at a real step or island. A metal atom can also do so with one of the face's O, as at a kink, and in a further run with one halogen. Either can give etching, which may or may not be real. Where DFT's layers of a compound film's own elements, or of Al or Zn, gather into islands, atoms also pass straight between those and the solids, which can speed etching as well as growth, though a step's values are a lone adatom's. Other atoms first have to leave theirs.", "simulation": "Our own mean-field rate equations, with 15 sites a nm² and nothing fitted to measurements, ran from the clean face for up to 100 cycles. Residues can go on building up for thousands, so even a growth that isn't marked as still changing may later fall, or stop. By-products never return, one with a metal, Si or B but no C or H leaves no faster than its vapour pressure in that functional allows (where it isn't also a reactant, and the calculated solids and 100 Pa of O2 can make it up; RPBE's is often many powers of ten above the others', and can give false etching), and the face keeps its structure. In a cycle, residues stay on top and block the face, and a solid that their chemical potentials favour is only noted. The precursor was also run by itself, on the steps that all its cycles on this face share, and once more with its metal's carbides, nitrides, oxides and phosphides free to grow and one atomic layer of the film within reach. Any carbon of its own can also become graphite, with no barrier, in a third such run, and in no other. In those three its own O, and its N except on a nitride, are crowded as its other fragments are. No other solid has a surface of its own, so the model can miss the growth of an oxide that ends a real window. The cycles ended sooner only where they repeated exactly, or were very slow to integrate. Any others are marked as still changing if their deposit varied by over 5% plus 0.005 atoms a nm² in the last 30, unless they swing. A swing's mean can depend on the time steps. The metal and each calculated compound of the film's two elements can grow, with no barrier to nucleation or to mixing, though a bare metal atom reaches a compound only through its pure solid, and one atomic layer of the earlier film can react in each cycle, or in the whole of a reactant's run by itself. Many windows rest on that depth. Si or B that nothing takes up stays adsorbed, so its dose limits itself by assumption. Bare foreign adatoms that are under 1e-20 a site name no solid, unless the face also holds islands of them, or bare carbon chains.", "crowding": "A fragment's binding weakens as in DFT's layers of it, or of one with the same two or more atoms other than H, and steeply beyond the densest, which a small cell can make too sharp for a large ligand. Any other, and NH3, is raised by the layer's spreading pressure times its van der Waals footprint, and if it's volatile by at most its binding. Any attraction in DFT's layers is left out, unless single atoms gather into islands. A gas with a calculated vapour pressure counts as volatile above 1e-4 Pa, a sharp switch that can itself start or stop the growth. Only this cycle's own layers lend their curves, so another cycle on this face may crowd the same fragment differently. A molecule that may lie on top of the layer takes almost no room, so one that evaporates slowly can pile up past a layer. A metal complex's saddle is raised as its reactants are, and any other by the mean of its two sides. There are no hydrogen bonds between unlike species, so NH3 and H2O are hindered too much. In 5678 of our rev-vdW-DF2 calculations of a fragment or a saddle in a layer of another, made after this rule was chosen, the mean rise was 0.52 eV, and 0.80 eV by this rule, whose mean error was 0.50 eV (77% of the rises' mean size). 40% of those layers were of O, CO, Cl or F, and 75% on pure metals. A full layer can jam, since a step's products need their whole size in it, which can give a false lack of growth. Growth can be very sensitive to those sizes: making one residue 7% smaller cut one cycle's a hundredfold, and giving fragments that differ only in H their own sizes, in place of one, moved some onsets by over 200 K, in several functionals alike. The model also assumes that H crowds only H, that bare metal atoms crowd only each other, that a co-reactant's own O, N, halogen, Si, B, Al or Zn species crowd only each other (but for O beside a halide or oxide precursor), and that all the rest crowd each other. In DFT's layers those groups do crowd each other. The assumption stands in for a real layer's defects and for reactions on top of it, so the groups' amounts can add up to more than a real face holds. One further run has a single group."}, "checks_against_measurements": ["This model missed our pass mark against published processes (70% of each outcome right, and temperatures within 50 K, better than guessing their median and 75% in order). So did an earlier version, whose cases guided its changes. It ran at its own doses, on flat faces, and is fitted to no case, but wasn't built blind to any. Growth counted, self-limited or not, at any temperature that the paper tried, unless one foreign solid stayed favoured. The figures are rev-vdW-DF2's. Its new cases are too few for a pass. Of 6 processes that grew the metal, it grew it in 3, but all of those are just old cases with one more dose. In 6 that grew an oxide or a nitride, it grew no metal, but nothing else either. For 7 precursors, its temperatures of decomposition were a mean 219 K from the published ones (42% of the absolute temperature; +162 K with its sign), or 120 K (23%; +40 K) if their carbon can become graphite, against 85 K for guessing their median. Many of the published ones are only upper bounds, and one is disputed. On the old cases, which are no test of the changes, it grew the metal in 19 of the 24 that did (RPBE in 4, and rev-vdW-DF2 in 2 if every adsorbate crowds every other), and wrongly in 3 of the 11 that didn't. It was off by 78 K (16%; +58 K) in 18 lowest reported temperatures of growth, against 47 K for guessing, and by 267 K (50%; +255 K) in 8 of decomposition, or 126 K (24%; +37 K) with graphite, against 86 K. Temperatures outside 50 to 650 °C count as those ends, and without graphite 9 of the 15 precursors didn't decompose below 650 °C. Most of the processes that grew the metal burn the ligands of Ru, Rh or Ir, and none confirms the model's growth from a chloride, or of a silicide or an aluminide.", "The model also missed our pass mark on published processes for Co, Cu, Ni, Pt, W and four nitrides, with no silicide or aluminide among them. They were listed beforehand, but the model was then changed after runs on closely related cycles, and a few weren't calculated. In rev-vdW-DF2 it grew the metal in 13 of 15 that did (7 if every adsorbate crowds every other, and 4 in RPBE), though two of those were only a Cu precursor's own decomposition. The count stayed at 13 until more of nitrogen's steps were added, which made it 14, but that came after these results had been seen, so the gain is no test. It grew the metal in just 2 of 12 more that had been set aside as poorer tests. It grew a conducting nitride in 2 of 10 that did, and only from 450 °C. Of 28 that gave an oxide, another nitride or nothing, it wrongly grew the conductor in 11 (4 with that crowding), and nothing in 14. With O₂ or O₃ as the only co-reactant, all 12 processes of Co, Cu, Ni and W really gave oxides, but it gave the metal in 7. It was off by a mean 122 K (23% of the absolute temperature; +89 K with its sign) in 11 lowest reported temperatures of growth, most of all on the nitrides, against 79 K for guessing their median. In 11 temperatures of decomposition, many only bounds and none on Cu or Ni, it was off by 264 K (51%; +264 K), or 135 K (26%; +84 K) with graphite, against 66 K. Those figures count as 650 °C the 2 that didn't grow below that, and the 7 that didn't decompose (1 with graphite).", "Against the tabulated enthalpies of 26 whole reactions of 12 precursors (halides, carbonyls and RuO₄), for each molecule of precursor, the mean absolute error was 1.57 eV (47% of the mean size) in rev-vdW-DF2, 1.59 (47%) in r²SCAN+rVV10, 1.94 (57%) in optB88-vdW and 1.76 (52%) in RPBE. Every one was too far uphill in every method, so the methods' spread doesn't show this error. VASP repeated three of them in all but RPBE, and was a further 0.05 to 0.36 eV uphill (2% to 13% of the error). In rev-vdW-DF2, 93 differences between them of over 0.3 eV (5.1 on average) were 15% off, and 95% had the right sign. So rev-vdW-DF2 missed our pass mark (0.5 eV and 15%). For 3 that burn two precursors' ligands, the mean absolute error was 5.53 eV (8.9% of the mean size) in rev-vdW-DF2, 4.46 (7.1%) in r²SCAN+rVV10, 5.67 (9.1%) in optB88-vdW and 4.88 (7.8%) in RPBE. So rev-vdW-DF2 missed our pass mark (the same).", "Against 15 barriers of small molecules on Ru, Rh, Ir and NiAl, derived from measurements (three are those of functionals that match molecular beams, one of them RPBE), the mean absolute error was 0.41 eV (46% of the mean size) in rev-vdW-DF2, 0.50 (55%) in r²SCAN+rVV10, 0.35 (39%) in optB88-vdW and 0.16 (18%) in RPBE. On average rev-vdW-DF2 put the 7 from the gas 0.56 eV (77%) too low, the 5 splittings on the surface 0.29 eV (31%) too low and the 3 recombinations 0.28 eV (22%) too high. In rev-vdW-DF2, 29 differences between them of over 0.2 eV (0.87 on average) were 58% off, and 86% had the right sign. So rev-vdW-DF2 missed our pass mark (0.2 eV and 25%, with differences under 50% off and 85% right in sign). RPBE met it. Trends between faces are barely tested. No measured case had a halogen, a precursor or a large ligand, or was on Mo or a silicide.", "Against 9 binding energies of H, O and small molecules on Ru, Rh and Ir, derived from measurements, the mean absolute error was 0.33 eV (29% of the mean size) in rev-vdW-DF2, 0.49 (43%) in r²SCAN+rVV10, 0.33 (29%) in optB88-vdW and 0.29 (25%) in RPBE. In rev-vdW-DF2, all of them were too strong. RPBE's error is mostly that of NH₃ and two alkanes, which it binds too weakly or not at all. In rev-vdW-DF2, 7 differences between them of over 0.2 eV (0.61 on average) were 25% off, and 100% had the right sign. So rev-vdW-DF2 missed our pass mark (0.2 eV and 25%, with differences under 50% off and 85% right in sign). Trends between faces are barely tested. No measured case had a halogen, a precursor or a large ligand, or was on Mo or a compound."], "this_network": {"fragments": 57, "steps": {"with a saddle": 79, "with no saddle on their lowest proposed path": 3, "with an estimated top": 1, "dropped, since a fragment of theirs falls apart by itself": 1}, "layers": 16}, "how_steps_are_given": "Each functional's list is the reaction energy and the barrier (electronic, in eV), and log10 of the rate constant per second at 200, 300 and 400 °C. All are for the bare face, and count from reactants that lie apart, so crowding changes them. A rate is the constant times each reactant's coverage, and a landing's is for one site at its dose's pressure. The bonds and the prefactor are rev-vdW-DF2's, and the prefactor goes with the electronic barrier at 300 °C. The lists of fastest steps rank only scissions, chosen transfers and desorption, and not additions or most other reverse steps, which may be faster.", "cycle": {"simulation": "rev-vdW-DF2's at 50 °C", "outcome": "unlimited growth, off the film's composition", "its last cycle's balance for each Ni atom, to two figures, without traces but with side reactions, which an endless supply of gas can make huge": "Ni(CO)4(g) → Ni(s) + 4 CO(g)", "route": "One closed route along that cycle's net flows, for one unit of Ni. Others run beside it, so its net reaction needn't be the balance. On balance this route takes up no SiCl4 and H2.", "net": {"reaction": "Ni(CO)4(g) → Ni(s) + 4 CO(g)", "electronic energy, and free energy at 200, 300 and 400 °C with each gas at 1 bar, in eV": {"rev-vdW-DF2": [2.85, 0.69, 0.28, -0.12], "r²SCAN+rVV10": [2.96, 0.81, 0.4, 0.0], "optB88-vdW": [2.76, 0.6, 0.19, -0.21], "RPBE": [2.65, 0.5, 0.09, -0.31]}, "agreement": "The functionals agree on the sign at 300 °C, where they differ by up to 0.31 eV, or 129% of its mean size.", "by_other_methods": {"about": "Enthalpy at 298 K, partly from measurement. The gases and the solid's free atoms are in each method, in Gaussians, with rev-vdW-DF2's vibrations. The atoms condense by their elements' measured enthalpies of sublimation (CRC Handbook, 2000), and a compound forms from its elements in rev-vdW-DF2. It has no spin–orbit coupling, whose lowering of a heavy atom would put deposition further downhill. No rate or simulation uses it. Against the tabulated enthalpies of 12 reductions of gaseous halides and oxides by H₂, the mean absolute error was 0.46 eV (20% of the mean size) in ωB97M-V, 0.55 (23%) in ωB97M(2) and 0.35 (15%) in CCSD(T). So ωB97M-V missed our pass mark (0.5 eV and 15%). On the 26 reactions by which the slabs' methods were checked, the mean absolute error was 0.72 eV (21% of the mean size) in ωB97M-V, 0.85 (25%) in ωB97M(2) and 0.32 (9.4%) in CCSD(T). On the 3 that burn ligands, the mean absolute error was 1.68 eV (2.7% of the mean size) in ωB97M-V, 1.68 (2.7%) in ωB97M(2) and 0.32 (2.1%) in CCSD(T) (on the 1 that gave a value). No scored case had Rh or Ir. The double hybrid ωB97M(2) can break down on Ni and Co complexes: it gives 4.0 eV for Ni(CO)4 → Ni + 4 CO, over twice CCSD(T)'s 1.9. No scored case had Co.", "enthalpy_at_25_°C_eV": {"CCSD(T)": 1.86, "ωB97M-V": 0.74, "ωB97M(2)": 4.01}}}, "doses": [{"dose": "Ni(CO)4", "sum": "Ni(CO)4(g) → Ni(s) + 4 CO(g)", "steps": [{"step": "Ni(CO)4(g) → Ni(CO)4*", "rev-vdW-DF2": [-1.56, 0.0, 3.8, 3.7, 3.7], "r²SCAN+rVV10": [-1.94, 0.0, 3.8, 3.7, 3.7], "optB88-vdW": [-1.48, 0.0, 3.8, 3.7, 3.7], "RPBE": [0.01, 0.01, -2.1, -2.0, -1.8]}, {"step": "Ni(CO)4* → Ni(CO)3* + CO*, with no saddle by assumption", "note": "Many starts of Ni(CO)4* fell apart as they relaxed on the learned potential PET-MAD, so the simulation lets it split and rejoin with no saddle, beside any path that has one. DFT didn't test that.", "reaction_energy_eV": {"rev-vdW-DF2": -0.8, "r²SCAN+rVV10": -0.78, "optB88-vdW": -0.82, "RPBE": -1.05}}, {"step": "Ni(CO)3* → Ni(CO)2* + CO*", "rev-vdW-DF2": [-0.35, 0.14, 11.5, 11.8, 12.0], "r²SCAN+rVV10": [-0.36, 0.15, 11.4, 11.7, 11.9], "optB88-vdW": [-0.33, 0.1, 11.9, 12.1, 12.3], "RPBE": [-0.43, 0.11, 11.8, 12.1, 12.2], "bonds_at_the_saddle": "Ni–C 3.15 Å", "log10_prefactor": 13.0}, {"step": "Ni(CO)2* → Ni(CO)* + CO*", "rev-vdW-DF2": [-0.26, 0.04, 12.2, 12.3, 12.3], "r²SCAN+rVV10": [-0.32, 0.01, 12.5, 12.5, 12.5], "optB88-vdW": [-0.27, 0.04, 12.2, 12.3, 12.3], "RPBE": [-0.29, 0.02, 12.4, 12.4, 12.5], "bonds_at_the_saddle": "Ni–C 2.40 Å", "log10_prefactor": 12.6}, {"step": "Ni(CO)* → Ni* + CO*", "note": "Its lowest proposed path had no saddle. Any further barrier is the height of a pose on that path over the lowest one.", "rev-vdW-DF2": [0.46, 0.49, 7.9, 8.9, 9.6], "r²SCAN+rVV10": [0.52, 0.54, 7.4, 8.5, 9.2], "optB88-vdW": [0.45, 0.49, 7.9, 8.9, 9.6], "RPBE": [0.49, 0.49, 7.8, 8.7, 9.4], "log10_prefactor": 13.2}, {"step": "CO* → CO(g)", "times": "4", "rev-vdW-DF2": [1.24, 1.24, 3.1, 5.3, 6.7], "r²SCAN+rVV10": [1.35, 1.35, 1.9, 4.3, 5.9], "optB88-vdW": [1.2, 1.2, 3.5, 5.5, 7.0], "RPBE": [0.86, 0.86, 7.1, 8.5, 9.5], "log10_prefactor": 16.1}, {"step": "Ni* → Ni(s)", "reaction_energy_eV": {"rev-vdW-DF2": 0.43, "r²SCAN+rVV10": 0.46, "optB88-vdW": 0.39, "RPBE": 0.47}}]}]}, "competing_reactions": {"fastest_steps_of_each_reactant_and_ligand": {"Ni(CO)4*": [{"step": "Ni(CO)4* → Ni(CO)3* + CO*, with no saddle by assumption", "values": "as above"}, {"step": "Ni(CO)4* → Ni(CO)3* + CO*", "rev-vdW-DF2": [-0.8, 0.24, 10.1, 10.6, 10.9], "r²SCAN+rVV10": [-0.78, 0.27, 9.8, 10.3, 10.7], "optB88-vdW": [-0.82, 0.2, 10.5, 10.9, 11.2], "RPBE": [-1.05, 0.18, 10.7, 11.1, 11.3], "bonds_at_the_saddle": "Ni–C 2.12 Å", "log10_prefactor": 12.7}, {"step": "Ni(CO)4* → Ni(CO)4(g)", "rev-vdW-DF2": [1.56, 1.56, 2.1, 4.9, 6.9], "r²SCAN+rVV10": [1.94, 1.94, -2.0, 1.6, 4.1], "optB88-vdW": [1.48, 1.48, 3.0, 5.7, 7.5], "RPBE": [-0.01, 0.0, 13.0, 13.1, 13.1], "log10_prefactor": 18.7}], "SiCl4*": [{"step": "SiCl4* → SiCl4(g)", "rev-vdW-DF2": [0.39, 0.39, 12.1, 12.6, 13.0], "r²SCAN+rVV10": [0.46, 0.46, 11.4, 12.1, 12.5], "optB88-vdW": [0.5, 0.5, 10.9, 11.6, 12.1], "RPBE": [-0.28, 0.0, 13.0, 13.1, 13.1], "log10_prefactor": 16.1}, {"step": "SiCl4* → SiCl3* + Cl*", "rev-vdW-DF2": [-1.26, 0.47, 7.4, 8.2, 8.8], "r²SCAN+rVV10": [-1.45, 0.51, 6.9, 7.9, 8.5], "optB88-vdW": [-1.21, 0.51, 7.0, 7.9, 8.6], "RPBE": [-0.81, 0.82, 3.6, 5.1, 6.2], "bonds_at_the_saddle": "Si–Cl 2.15 Å", "log10_prefactor": 12.4}], "H2*": [{"step": "H2* → H2(g)", "rev-vdW-DF2": [0.1, 0.1, 13.0, 13.1, 13.1], "r²SCAN+rVV10": [0.2, 0.2, 13.0, 13.1, 13.1], "optB88-vdW": [0.05, 0.05, 13.0, 13.1, 13.1], "RPBE": [-0.11, 0.0, 13.0, 13.1, 13.1], "log10_prefactor": 13.9}, {"step": "H2* → 2 H*", "rev-vdW-DF2": [-0.8, 0.35, 9.9, 10.4, 10.8], "r²SCAN+rVV10": [-1.01, 0.33, 10.0, 10.5, 10.8], "optB88-vdW": [-0.84, 0.4, 9.4, 10.0, 10.4], "RPBE": [-0.77, 0.39, 9.4, 10.0, 10.4], "bonds_at_the_saddle": "H–H 1.38 Å", "log10_prefactor": 13.5}], "CO*": [{"step": "CO* → CO(g)", "values": "as above"}, {"step": "CO* → C* + O*", "rev-vdW-DF2": [-0.96, 1.16, 0.0, 2.1, 3.5], "r²SCAN+rVV10": [-1.22, 1.08, 0.9, 2.8, 4.2], "optB88-vdW": [-1.0, 1.17, -0.1, 2.0, 3.4], "RPBE": [-0.62, 1.45, -3.1, -0.5, 1.3], "bonds_at_the_saddle": "C–O 2.09 Å", "log10_prefactor": 12.3}]}, "the_precursor_alone": {"about": "One dose and purge of the precursor on the clean face at 400 °C, in rev-vdW-DF2's simulation.", "gases_given_off_less_taken_up_per_nm2": {"CO(g)": 58000, "Ni(CO)4(g)": -14000}, "left_on_each_nm2": {"Ni*": 7.0}, "one_of_its_routes": "Ni(CO)4(g) → Ni(s) + 4 CO(g)", "steps": [{"step": "Ni(CO)4(g) → Ni(CO)4*", "values": "as above"}, {"step": "Ni(CO)4* → Ni(CO)3* + CO*, with no saddle by assumption", "values": "as above"}, {"step": "Ni(CO)3* → Ni(CO)2* + CO*", "values": "as above"}, {"step": "Ni(CO)2* → Ni(CO)* + CO*", "values": "as above"}, {"step": "Ni(CO)* → Ni* + CO*", "values": "as above"}, {"step": "CO* → CO(g)", "times": "4", "values": "as above"}, {"step": "Ni* → Ni(s)", "values": "as above"}]}, "by_thermodynamics": {"about": "Each reactant's most favourable overall reaction by itself or with the film, whatever its rate, among the calculated solids and this network's gases, by rev-vdW-DF2's free energy at 300 °C.", "Ni(CO)4": {"reaction": "13 NiSi(s) + Ni(CO)4(g) → 7 Ni2Si(s) + 2 SiO2(s) + 4 SiC(s)", "electronic energy, and free energy at 200, 300 and 400 °C with each gas at 1 bar, in eV": {"rev-vdW-DF2": [-12.35, -10.61, -10.28, -9.92], "r²SCAN+rVV10": [-14.28, -12.54, -12.2, -11.85], "optB88-vdW": [-12.99, -11.25, -10.92, -10.56], "RPBE": [-9.43, -7.69, -7.36, -7.01]}, "agreement": "The functionals agree on the sign at 300 °C, where they differ by up to 4.84 eV, or 47% of its mean size."}, "SiCl4": "none", "H2": "none"}, "decomposition_in_the_gas": {"method": "Single points in Gaussian bases in our DFT code, on PBE0-D3(BJ) structures, for the single steps that a search with the learned potential OrbMol-v2 found likeliest. Saddles have transition-state theory's rates, and bonds that break without one a ceiling, from rejoining at every collision. The rates are for 10 Pa of the vapour in 100 Pa of N2, and are forward ones alone, so less is lost where the products rejoin. Surfaces, chains and routes of several steps aren't counted, and can be far faster. Against 5 measured rates of silanes' and aluminium alkyls' eliminations at high pressure, the rates were off by a mean factor of 18.1 in ωB97M-V, 19.8 in PBE0-D3(BJ) and 86.0 in r²SCAN-D4. As free-energy barriers, in ωB97M-V, 8 differences between them of over 0.2 eV (0.68 on average) were 29% off, and 100% had the right sign. So ωB97M-V missed our pass mark (tenfold, with differences under 50% off and 85% right in sign). No transition metal's rate was checked, nor the slowing at low pressure. These rates aren't in the simulation.", "Ni(CO)4": {"fastest_at_400_°C": "Ni(CO)4 → Ni(CO)3 + CO", "doubts": ["Some of these results are doubtful; see the notes after them."], "log10 of a ceiling on the calculated channels' forward rate per second at 200, 300 and 400 °C": {"ωB97M-V": [4.4, 5.4, 6.0], "PBE0-D3(BJ)": [3.4, 4.7, 5.5], "r²SCAN-D4": [1.8, 3.6, 4.7], "ωB97M(2)": [0.3, 2.5, 3.9], "CCSD(T)": [2.6, 4.2, 5.1]}, "notes_on_the_results": {"doubts": ["ωB97M-V's energy of Ni(CO)4 → Ni(CO)3 + CO is 29 kJ/mol below CCSD(T)'s 131 (both electronic), so the main value is unsure."]}}, "SiCl4": {"fastest_at_400_°C": "SiCl4 → SiCl3 + Cl", "log10 of a ceiling on the calculated channels' forward rate per second at 200, 300 and 400 °C": {"ωB97M-V": [-33.7, -25.2, -19.3], "PBE0-D3(BJ)": [-31.8, -23.6, -18.0], "r²SCAN-D4": [-31.6, -23.5, -17.9], "ωB97M(2)": [-33.3, -24.9, -19.1], "CCSD(T)": [-32.7, -24.4, -18.6]}}, "H2": {"fastest_at_400_°C": "H2 → 2 H", "log10 of a ceiling on the calculated channels' forward rate per second at 200, 300 and 400 °C": {"ωB97M-V": [-39.8, -31.6, -25.8], "PBE0-D3(BJ)": [-38.0, -30.1, -24.5], "r²SCAN-D4": [-39.4, -31.3, -25.6], "ωB97M(2)": [-39.8, -31.6, -25.8], "CCSD(T)": [-40.2, -31.9, -26.1]}}}}, "simulated_growth": {"about": "Simulated every 25 °C. Growth is the metal's atoms a nm² in the last cycle, and counts from 0.15. It's unlimited, as in chemical vapour deposition, if it's over 30 or if a dose of the precursor by itself still deposits over a quarter as much after 200 to 1,900 s of it, on the shared steps, which lack any traps or routes that this cycle's add. That deposit may then still be changing, by tenfold or more. What one reactant deposits otherwise is named at about that share, and etching is a net loss of the metal. Such rates assume an endless supply of gas. Self-limited growth needn't be saturated, since the cycle may clear the residues that stop a reactant by itself. A window is where growth is self-limited, the metal's share of the deposit is within 9 at.% of the film's, the precursor doesn't go on depositing with its residues, and no foreign solid is named. One is named only if it's favoured at the end of every dose (in unlimited growth, of the precursor's), among the elements and the incomplete set of compounds, nearly all binary, that were calculated. The face also has to hold over one atom a nm² of each of its foreign elements, even if only in whole ligands, so a solid may be favoured within a window too. Of several, the one that gains most for each of its atoms is named, though another may be more stable. All four functionals put every checked deposition from a halide, a carbonyl or RuO4 too far uphill, by about half of its enthalpy's mean size, so a lack of growth, or etching, may be false even where they agree.", "doubt": "Any metal from the precursor by itself grows at this compound face's rates, though it would soon cover the face, so such growth may be false. The precursor's carbon has no sink in the model's main runs, so any that stays shuts the face, and limits the growth by assumption. A lack of deposition by the precursor alone, or a window's upper end, is therefore no sign that it's stable. In the other limit, if its carbon can also become graphite with no barrier, which may be too easy, the precursor alone first goes on depositing at 50 °C in rev-vdW-DF2. Only bare C atoms and chains become graphite, so any other fragments can jam the face, and delay that by over 100 K. At 325 °C in RPBE, where no growth is given, Ni starts to deposit within 200 more cycles, though perhaps not as the pure film. A functional was run so long at one temperature at most, so growth may start late at others too. Near or below the simulated amounts of Ni*, DFT's layers rebuild the face or react, so their saturation is unsure, and a real face may go on reacting.", "rev-vdW-DF2": {"outcomes": {"50 to 100 °C": "unlimited growth, off the film's composition", "125 to 450 °C": "unlimited growth, off the film's composition, with solid C favoured", "475 to 650 °C": "unlimited growth, off the film's composition, with solid C favoured; the precursor by itself deposits more if its residues can form Ni3C (which is unstable to its elements at 300 °C, and so stands for an impure film)"}, "°C": [100, 150, 200, 250, 300, 350, 400], "Ni in a cycle": [12, 42, 150, 520, 1700, 5200, 14000], "Si in a cycle": [0, 0, 0, 0, 0.011, 0.084, 0.43], "Ni from the precursor alone, with no sink for its carbon": [12, 42, 150, 520, 1800, 5300, 14000], "Ni from the precursor alone, if its residues can form solids, and its carbon graphite, with no barrier": [12, 42, 150, 520, 1800, 5300, 14000], "C left in broken ligands by its first dose": [0, 0, 0, 0, 0, 0, 0.013]}, "r²SCAN+rVV10": {"outcomes": {"50 °C": "no growth of NiSi", "75 to 100 °C": "unlimited growth, off the film's composition", "125 to 425 °C": "unlimited growth, off the film's composition, with solid C favoured", "450 to 650 °C": "unlimited growth, off the film's composition, with solid C favoured; the precursor by itself deposits more if its residues can form Ni3C (which is unstable to its elements at 300 °C, and so stands for an impure film)"}, "°C": [100, 150, 200, 250, 300, 350, 400], "Ni in a cycle": [5.7, 89, 300, 880, 2200, 4700, 15000], "Si in a cycle": [0, 0, 0, 0, 0, 0.015, 0.093], "Ni from the precursor alone, with no sink for its carbon": [5.7, 89, 300, 890, 2600, 6800, 16000], "Ni from the precursor alone, if its residues can form solids, and its carbon graphite, with no barrier": [5.7, 89, 300, 890, 2600, 6800, 17000], "still_changing_in_the_last_cycle": "325 to 350 °C", "C left in broken ligands by its first dose": [0, 0, 0, 0, 0, 0, 0.027], "at_50_°C_where_the_cycles_give_no_growth": {"left_on_each_nm2": {"H*": 7.2, "Ni*": 6.9, "Ni(CO)*": 5.6, "NiCl*": 4.9}, "most_limiting_step": "CO* → CO(g), in the dose and purge of Ni(CO)4. Its barrier on the bare face is 1.35 eV. Made ten times faster both ways, it raises the growth a few cycles later from 0.13 to 0.64, the most of 4 tried that pile up no residue. Over the last 20 of 200 more cycles the mean growth is 0.64 with that haste, and 0.13 without."}}, "optB88-vdW": {"outcomes": {"50 to 100 °C": "unlimited growth, off the film's composition", "125 to 425 °C": "unlimited growth, off the film's composition, with solid C favoured", "450 to 650 °C": "unlimited growth, off the film's composition, with solid C favoured; the precursor by itself deposits more if its residues can form Ni3C (which is unstable to its elements at 300 °C, and so stands for an impure film)"}, "°C": [100, 150, 200, 250, 300, 350, 400], "Ni in a cycle": [15, 52, 200, 730, 2500, 7700, 21000], "Si in a cycle": [0, 0, 0, 0, 0.0095, 0.071, 0.38], "Ni from the precursor alone, with no sink for its carbon": [15, 52, 200, 730, 2500, 7600, 20000], "Ni from the precursor alone, if its residues can form solids, and its carbon graphite, with no barrier": [15, 52, 200, 730, 2500, 7700, 21000], "C left in broken ligands by its first dose": [0, 0, 0, 0, 0, 0, 0.0096]}, "RPBE": {"outcomes": {"50 to 325 °C": "no growth of NiSi", "350 to 650 °C": "unlimited growth, off the film's composition"}, "°C": [100, 150, 200, 250, 300, 350, 400], "Ni in a cycle": [0.006, 0, 0.018, 0.083, 0.11, 0.16, 0.22], "Si in a cycle": [0, 0, 0, 0, 0, 0, 0], "Ni from the precursor alone, with no sink for its carbon": [0, 0.0083, 0.036, 0.078, 0.14, 0.18, 0.22], "Ni from the precursor alone, if its residues can form solids, and its carbon graphite, with no barrier": [0, 0.0083, 0.036, 0.078, 0.14, 0.18, 0.22], "still_changing_in_the_last_cycle": "50 to 450 °C", "earlier_cycles_that_did_grow_where_the_last_doesn't,_if_ten_or_more": {"300 °C": 34, "325 °C": 38}, "C left in broken ligands by its first dose": [0, 0, 0, 0, 0, 0, 0], "at_325_°C_where_the_cycles_give_no_growth": {"left_on_each_nm2": {"Ni*": 6.4}, "Ni in a cycle, as the mean of the last 20 of 200 more": 0.17, "most_limiting_step": "Ni(CO)4(g) → Ni(CO)4*, in the dose and purge of Ni(CO)4. Its barrier on the bare face is 0.01 eV. Made ten times faster both ways, it raises the growth a few cycles later from 0.16 to 0.3, the most of 6 tried that pile up no residue. Over the last 20 of 200 more cycles the mean growth is 0.3 with that haste, and 0.17 without."}}, "rev-vdW-DF2, if every adsorbate crowds every other": {"50 °C": "unlimited growth, off the film's composition, with solid SiO2 favoured", "75 to 125 °C": "unlimited growth, off the film's composition", "150 to 375 °C": "unlimited growth, off the film's composition, with solid C favoured", "400 to 650 °C": "unlimited growth, off the film's composition"}, "rev-vdW-DF2, if a metal atom can join or leave the film with one halogen, as at a kink": {"50 to 100 °C": "unlimited growth, off the film's composition", "125 to 450 °C": "unlimited growth, off the film's composition, with solid C favoured", "475 to 650 °C": "unlimited growth, off the film's composition, with solid C favoured; the precursor by itself deposits more if its residues can form Ni3C (which is unstable to its elements at 300 °C, and so stands for an impure film)"}}, "one_simulated_cycle": {"about": "Cycle 100 of rev-vdW-DF2's simulation at 50 °C, on each nm². Only the largest amounts are given.", "doses": [{"dose": "Ni(CO)4", "gases_given_off_less_taken_up": {"CO(g)": 1.4, "Ni(CO)4(g)": -0.34, "H2(g)": 0.013}, "left_after_its_purge": {"Ni*": 7.0, "H*": 6.9, "Ni(CO)*": 5.6, "NiCl*": 4.9}, "change_in_solids": {"Ni(s)": 0.34}}, {"dose": "SiCl4", "gases_given_off_less_taken_up": {"H2(g)": 0.015}, "left_after_its_purge": {"Ni*": 7.0, "H*": 6.9, "Ni(CO)*": 5.6, "NiCl*": 4.9}, "change_in_solids": {}}, {"dose": "H2", "gases_given_off_less_taken_up": {"H2(g)": -0.028}, "left_after_its_purge": {"Ni*": 7.0, "H*": 7.0, "Ni(CO)*": 5.6, "NiCl*": 4.9}, "change_in_solids": {}}]}, "simulated_window_up_to_400_°C": {"rev-vdW-DF2": "none", "r²SCAN+rVV10": "none", "optB88-vdW": "none", "RPBE": "none", "agreement": "No functional has one.", "rev-vdW-DF2, if every adsorbate crowds every other": "none", "rev-vdW-DF2, if a metal atom can join or leave the film with one halogen, as at a kink": "none"}}